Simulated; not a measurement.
{"formula": "K3PaSn2S6", "space_group": "C2/m", "property": "point defect", "of": {"defect": "Ba on K's site", "site": ["K", "4g", 0, 0.3246, 0]}, "method": {"name": "r²SCAN+rVV10 supercell at one k-point, searched from several starting structures in PBEsol, corrected for its size, and set against HSE06's band edges", "program": "VASP 6.6.1, with our DFT code for the band edges and the permittivity, and pydefect 0.10.1 for the correction"}, "notes": ["Charges from +1 to −1 were calculated, in a supercell of 48 atoms whose images lie 11.2 Å apart. There, at one mean-value k-point, away from Γ, VASP relaxed eleven defect structures with PBEsol, and then, with r²SCAN+rVV10, the best at each charge that the defect held. A relaxation stops, often at its first step in the second functional, once it is predicted to gain under 4 meV more in the first or 8 meV in the second, and that gain is counted. One that runs out of steps may have up to 50 meV left. The size correction (after Kumagai and Oba) uses a static permittivity of 7 to 42 by axis. Of two sites it is on the one that is lowest at a charge of +1, by 0.05 eV in PBEsol. Its other charges were started only there, and on another site its levels may differ.", "Only the nearest neighbours are listed, so longer bonds may be left out.", "The remaining notes are on the crystal's structure and ground state.", "Few compounds of Pa have been made, so a missing competing phase is likelier than usual.", "The gap in r²SCAN+rVV10 is typically 20 to 30% too narrow, by our tests.", "With spin–orbit coupling a gap in r²SCAN+rVV10 is usually too narrow, so it needn't be nearer the real one than the gap without."], "caution": "Some of these results are doubtful; see the notes after them.", "structure": {"cell": {"a": 7.24, "b": 12.52, "c": 7.479, "beta": 108.74}, "sites": [["K", "2a", 0, 0, 0], ["K", "4g", 0, 0.3246, 0], ["Pa", "2d", 0, 0.5, 0.5], ["Sn", "4h", 0, 0.1653, 0.5], ["S", "4i", 0.2609, 0, 0.7071], ["S", "8j", 0.2228, 0.3454, 0.7049]], "relaxed_in": "r²SCAN+rVV10", "starting_structure": "a calculated one from the Alexandria database"}, "values": {"stable_charges": null, "transition_levels": null, "formation_energy_with_fermi_level_at_valence_band_top_eV": null, "formation_energy_with_fermi_level_in_mid_gap_eV": null}, "ground_state": {"method": "r²SCAN+rVV10", "program": "our DFT code", "energy_above_hull_meV_per_atom": 0, "magnetic_order": "none"}, "notes_on_the_results": {"notes": ["The band edges are HSE06's, by our DFT code, 2.1 eV apart. Aligned by the mean electrostatic potential, HSE06's valence-band top lies 0.19 eV below r²SCAN+rVV10's, and its conduction-band bottom 0.59 eV above r²SCAN+rVV10's, whose gap is 1.28 eV with the supercell's settings. These values leave out spin–orbit coupling, which narrows the ground state's gap by 0.16 eV. Unless it is said below, a deep level stays put while those edges move, so its depth changes by that edge's shift.", "The defect's levels aren't settled, since at a charge of 0 a run didn't finish or didn't settle.", "The study goes on without counting those runs of the defect, so none of the numbers below is settled. As the Fermi level rises through the gap, the defect's charge goes from +1 to 0. (+1/0) lies 1.51 eV above the valence-band top and 0.55 eV below the conduction-band bottom: its electron traps itself on a single Pa (one with 6 S neighbours). That comes from the closed shell's own orbital, counted from the band edge, which avoids the self-interaction that spreads such a carrier. This level moves with that edge, so HSE06's shift is no part of its depth.", "At a charge of +1, it has 6 S at 3.12 to 3.21 Å, where K had 6 S at 3.14 to 3.25 Å. At a charge of 0 the defect has the trapped electron. 99% of its orbital is on one Pa. The Pa's 6 bonds to S, of 2.65 to 2.68 Å, lengthen by 0.07 Å.", "Formation energy, not settled: 0.86 eV with the Fermi level in mid-gap (−0.18 eV at the valence-band top and 1.34 eV at the conduction-band bottom), under the conditions of growth that favour the defect most, with chemical potentials, counted from the elements at 0 K, of −4.05 eV for Ba and −1.93 eV for K, in equilibrium with elemental Sn, solid K₃PaS₄ (structure by analogy), solid Ba₅Pa₃S₁₂ (structure by analogy) and solid BaSn₂S₃ from the Materials Project. Where the energy is below zero, the defect would form until it had moved the Fermi level.", "At a charge of 0 the defect can capture a hole from the valence-band top, which frees 1.51 eV. Its luminescence isn't settled, since its levels aren't, so these numbers are only for information. The atoms then move, by 1.7 amu^½ Å in mass-weighted distance, and give 0.41 eV to phonons, so the emission peaks at 1.10 eV. Of that relaxation, 0.19 eV is the correction for the cell's size, mostly for the ions' polarisation beyond it. The motion and its forces are only those within the cell. By the forces that set off that motion, the phonons' mean energy is 35 meV, and so the Huang–Rhys factor is 12. That makes the band 0.28 eV wide at half its height in the cold, and 0.37 eV at 300 K. The two states' parabolas cross 0.74 eV up, which is the classical barrier to capture without light. Any error in HSE06's gap passes into these energies.", "At a charge of 0 at least one starting structure didn't settle, or rearranged the whole cell, and is left out. Much of the conduction-band bottom lies on Pa, whose 5f levels r²SCAN+rVV10 misplaces, so the defect's levels are less sure than usual. At a charge of −1 the extra electrons spread widely from each of the search's usual starting structures that settled in PBEsol, whose conduction band lies too low. A DX centre isn't ruled out."], "on_the_method": {"known_error": "Twenty donors' levels were 0.15 eV from measured ones on average, but the seven deeper than 0.1 eV were 0.4 off and the worst 1.4; formation energies were 0.5 eV off for Schottky and Frenkel pairs, nearly all in halides, and a like calculation of neutral oxygen vacancies was 0.8 eV off."}}, "run_times": {"this_property": ["Our DFT code, r²SCAN single point, 2 runs (12 atoms): 7 s (30 k-points) and 18 s (5×5×5 k-mesh) on 4 vCPUs (AMD EPYC).", "Our DFT code, r²SCAN single point with band energies, 2 runs (12 atoms, 30 k-points): 7 s (bands at 56 k-points) and 9 s (bands at 77 k-points) on 16 vCPUs (AMD EPYC).", "Our DFT code, r²SCAN single point with band energies (12 atoms, 63 k-points, bands at 4 k-points): 15 s on 4 vCPUs (AMD EPYC).", "Our DFT code, HSE06 single point with band energies (12 atoms, 60 k-points, bands at 4 k-points): 3.3 min on 16 vCPUs (Intel Xeon).", "Our DFT code, r²SCAN DFPT Γ-point phonons, permittivity and Born charges with their ground state (12 atoms, 84 k-points, 128-point k-mesh for the field's response in a reduced basis, 1,152-point k-mesh for the sum of the electric susceptibility): 14 min on 16 vCPUs (AMD EPYC).", "pydefect, finite-size charge corrections, 14 runs: 1 to 3 s each on 4 vCPUs (AMD EPYC), summing to 29 s.", "Its runs, timed or not, include those on the perfect crystal, and any on an element, but not those behind its hull of competing phases."]}}